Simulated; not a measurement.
{"formula": "LiY4S5", "space_group": "I4/m", "property": "relaxed structure and formation energy", "method": {"name": "r²SCAN", "program": "dft", "known_error": "On compounds other than oxides and halides in our tests, it missed measured formation enthalpies by 0.06 eV per atom and volumes by 1.6% on average. Its competing phases and elements may have used any of our builds. Put on one zero, their energies agreed within 0.13 meV per atom in nine of ten, but about one magnetic run in fifty ended in another state."}, "notes": ["A learned potential took the relaxation's first steps, and DFT finished it. No distortion of lower symmetry was looked for, except any that an order of spins or orbitals brings, so the crystal may be unstable against one.", "The hull is built from a list of measured and predicted phases of these elements, in the same method. Most of those were relaxed by a learned potential and then loosely by DFT, which in a few left the potential's cell as it was.", "In our tests the cohesive energies of 22 transition metals missed by 0.4 eV per atom on average, and a compound carries its elements' errors in proportion.", "The states at the Fermi level are averaged over about 0.1 eV.", "A label such as S1 counts that element's sites, in the structure's order.", "The formation energy is relative to bcc Li, hcp Y (ferromagnetic in r²SCAN, unlike the real metal; the moments lower that metal by about 40 meV per Y atom) and orthorhombic S₈."], "caution": "Some of these results are doubtful; see the notes after them.", "values": {"formation_energy_eV_per_atom": -2.229, "energy_above_hull_meV_per_atom": 4, "cohesive_energy_eV_per_atom": 5.51, "band_gap_eV": 0.0, "states_at_fermi_level_per_eV_per_atom": 0.29, "unenhanced_sommerfeld_coefficient_mJ_per_K2_per_mol_of_atoms": 0.69, "density_g_per_cm3": 4.19, "volume_Å3_per_atom": 20.7, "magnetic_order": "none", "dimensions_of_bonding": 3, "is_polar": false, "nearest_neighbours_Å": {"Li–S": 2.69, "Y–S": 2.73}, "neighbours": {"Li": "6 S (4 at 2.69 and 2 at 2.75 Å) [LiS₆ octahedron]", "Y": "6 S at 2.73 to 2.82 Å [YS₆ octahedron]", "S1": "4 Y at 2.74 Å and 2 Li at 2.75 Å", "S2": "1 Li at 2.69 Å and 5 Y (1 at 2.73, 3 at 2.75 and 1 at 2.82 Å)"}, "shortest_distances_of_other_pairs_Å": {"Y–Y": 3.86, "Li–Y": 3.87}, "lowest_mixture_of_other_formulas": [{"formula": "LiY3S4", "space_group": "Pm-3m", "share_of_atoms": 0.8, "formation_energy_eV_per_atom": -2.226, "structure_is_from": "Alexandria"}, {"formula": "YS", "space_group": "Fm-3m", "share_of_atoms": 0.2, "formation_energy_eV_per_atom": -2.264, "structure_is_from": "the Materials Project"}], "energy_above_that_mixture_meV_per_atom": 4}, "structure": {"cell": {"a": 8.683, "c": 5.491}, "sites": [["Li", "2a", 0, 0, 0], ["Y", "8h", 0.2007, 0.3983, 0], ["S", "2b", 0, 0, 0.5], ["S", "8h", 0.0962, 0.7056, 0]], "relaxed_in": "r²SCAN", "before_relaxation": {"source": "a calculated one from the Alexandria database", "space_group": "I4/m", "cell": {"a": 8.711, "c": 5.496}, "sites": [["Li", "2a", 0, 0, 0], ["Y", "8h", 0.2009, 0.3987, 0], ["S", "2b", 0, 0, 0.5], ["S", "8h", 0.0959, 0.7067, 0]]}}, "notes_on_the_results": {"notes": ["Through its 6 S, Li shares edges with 12 Y, and corners with 2 Li (Li–S–Li 180°) and 4 Y. Through its 6 S, Y shares edges with 3 Li and 9 Y, and corners with 1 Li and 5 Y (Y–S–Y 177 to 180°).", "Another structure of this formula, one built by analogy with a form of NaY₄S₅, in space group Immm, lies 5 meV per atom above the crystal, which counts as a tie, and has nearly the same volume.", "The relaxed crystal is itself among the listed phases, one from Alexandria.", "No lower state came from starting with parallel spins."]}, "run_times": {"relaxation_and_ground_state": ["The learned potential PET-MAD, first guess at the structure, which DFT may not use (10 atoms): 14 s on 4 vCPUs (AMD EPYC).", "r²SCAN single point, 5 runs (10 atoms): from 8 s (160 k-points, light settings) to 22 s (160 k-points, spin-polarised, light settings) on 4 vCPUs (Intel Xeon), summing to 77 s.", "r²SCAN relaxation, 2 runs (10 atoms): 4 s (180 k-points, 5 steps) and 11 s (500 k-points, 3 steps) on 16 vCPUs.", "r²SCAN single point with band energies (10 atoms, 256 k-points, bands at 191 k-points): 10 s on 16 vCPUs (Intel Xeon).", "Together these used 13 vCPU-minutes."]}}